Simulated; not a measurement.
{"material": "amorphous SiO₂/largely crystalline HfO₂ with an oxide layer of 50% Ce and 50% In", "family": "dipole layers between amorphous silica and largely crystalline hafnia", "design": {"dopant": "Ce", "codopant": "In", "share": 50}, "added_cations_1e14_per_cm2": {"Ce": 3.63, "In": 3.63}, "method": "Learned potentials made this structure. NEP89 quenched the two films, and PET-MAD relaxed them, and then, with every mass set to 25 u, melted the middle of the stack at 5000 K, held it at 3200 K for 4.5 ps, cooled it to 1400 K in 9 ps and then to 100 K, and relaxed it. r²SCAN at 500 eV (PAW, Γ point, dipole correction) then relaxed it for up to 12 steps, towards 0.12 eV/Å. Atoms tagged 0 stayed where the potentials put them, and those tagged 2 moved as one body. The undoped stacks' and crystalline oxides' values were calculated beforehand in the DFT code, with the same PAW files. A threshold shift is the vacuum step of a blank, which is the same stack with a layer of HfO₂, less this stack's.", "check_against_measurements": "This method missed its check: for six elements, differences between mean shifts were 0.32 V off, where 0.25 was allowed and predicting no change gives 0.44. That supports a large change's direction, and not its size. The other quantities are unchecked. No measured shift was compared for Ce. No measured shift was compared for In.", "limits": "There is no silicon channel, gate metal or fixed charge, and the layer was put at the interface by hand. The potentials have no explicit long-range electrostatics. PET-MAD's energies favour large dipoles more than r²SCAN's do, so it probably exaggerates differences between layers. The slab's free faces can set its gap. The melt's height is fixed by an assumed volume for each oxide, which the added thickness mostly repeats.", "note": "This is one small glass. Its step scatters from glass to glass by 0.6 to 1.2 V, depending on the layer, so only the mean of many is a prediction. A state's shares are as the DFT code divides it among the atoms, and another division would give other shares.", "zero_of_the_shifts": "The blank only adds HfO₂ to HfO₂, which should shift nothing, yet its vacuum step lies 0.26 ± 0.05 V from that of the stack with no layer, for an unknown cause. So the zero of these shifts is unsure by about that much, and those from the blank were mostly more negative than the measured ones.", "threshold_shift_of_all_cells_V": {"mean": -0.339, "standard_error": 0.061, "cells": 121, "mean_from_the_stack_with_no_layer": -0.083}, "left_out_of_the_mean_because": "the gap was under 0.2 eV", "r2SCAN": {"vacuum_step_hafnia_less_silica_eV": 0.051, "slab_gap_eV": 0.16, "highest_filled_state_shares": {"Si": 0.0, "O": 0.92, "Hf": 0.02, "Ce": 0.05, "In": 0.01}, "lowest_empty_state_shares": {"Si": 0.0, "O": 0.04, "Hf": 0.0, "Ce": 0.96, "In": 0.0}, "threshold_shift_V": -1.318, "largest_force_left_eV_per_angstrom": 0.119, "dopants": {"Ce": {"effective_coordination_number": 4.21, "oxygen_bond_angstrom": 2.191, "share_of_its_oxygens_on_Si": 0.47, "share_of_its_oxygens_on_Hf": 0.53}, "In": {"effective_coordination_number": 5.16, "oxygen_bond_angstrom": 2.142, "share_of_its_oxygens_on_Si": 0.41, "share_of_its_oxygens_on_Hf": 0.53}}, "Si_O_Si_bridges": 43, "oxygens_on_one_Si": 11, "O_O_bonds": 0}, "structure_from_the_learned_potentials": {"cell_angstrom": [10.5, 10.5, 29.0], "elements": "Si O Si O O O O O O Si O O Si O O O Si O O O Si O O O Si O O O O O Si O Si Si Si Si Si Si O O O O O Si Si O O O Si O O Si O Si Si O O Si O Si O O O O Si O O O O O Si O O O O Hf O O O O Hf O O Hf O Hf Hf O O O O O Hf O Hf O Hf O Hf Hf Hf O Hf O Hf O Hf O Hf O O Hf O O Hf O Hf O O O O O O Hf Hf Hf Hf O O O O Hf O O O O O O O O O Hf O O O O O Ce O O In In Ce Ce O In O Ce In O O O O O O O", "tags": "1101011001111011100000001111101011110001110010010010100110011011100100011222211212221212111121121112121222112221121122111211122112222222111122121111111111111111111111", "positions_angstrom": [[8.524, 5.544, 11.153], [8.025, 8.339, 12.826], [9.562, 9.841, 6.324], [0.276, 9.501, 11.551], [8.583, 8.67, 5.715], [9.911, 4.989, 10.493], [10.03, 2.752, 11.609], [3.155, 3.699, 7.879], [9.185, 4.072, 5.619], [3.101, 5.248, 11.254], [1.291, 10.225, 9.245], [8.329, 0.806, 12.22], [7.966, 8.167, 9.487], [2.905, 9.26, 7.611], [3.947, 0.114, 9.793], [5.533, 3.229, 9.785], [2.779, 9.647, 9.194], [1.441, 1.63, 7.314], [7.373, 2.01, 5.798], [2.531, 6.176, 7.328], [7.741, 3.559, 6.25], [5.068, 5.57, 7.608], [2.299, 7.861, 5.388], [6.284, 1.317, 8.07], [1.882, 8.634, 14.426], [1.187, 3.055, 9.583], [9.451, 8.781, 9.362], [4.671, 1.529, 15.442], [9.705, 0.811, 9.892], [8.574, 0.166, 7.34], [6.493, 8.522, 12.214], [7.752, 3.458, 7.905], [3.257, 8.203, 11.709], [6.81, 2.622, 8.922], [5.83, 3.782, 11.346], [8.98, 1.629, 11.048], [7.122, 0.737, 6.813], [2.515, 6.272, 5.711], [0.587, 4.054, 7.334], [2.603, 8.989, 12.968], [5.822, 2.566, 12.422], [3.356, 5.554, 9.714], [2.121, 0.061, 5.41], [1.067, 1.28, 5.745], [7.628, 6.427, 13.76], [4.037, 5.784, 5.234], [10.129, 0.573, 5.411], [2.688, 8.357, 10.21], [3.575, 5.255, 8.163], [0.416, 9.106, 6.835], [4.512, 4.644, 11.829], [7.108, 8.424, 6.414], [7.223, 4.555, 11.204], [5.492, 5.781, 6.048], [1.964, 9.177, 6.285], [6.988, 8.998, 10.542], [7.533, 1.98, 15.721], [1.657, 3.068, 8.05], [7.347, 8.009, 7.974], [0.474, 3.805, 10.823], [8.032, 6.703, 10.155], [6.373, 9.893, 6.255], [3.002, 6.613, 12.125], [1.785, 4.387, 11.621], [10.452, 9.888, 10.052], [0.985, 2.749, 5.036], [1.237, 5.369, 5.163], [7.652, 2.127, 10.2], [6.233, 7.219, 5.782], [6.572, 4.59, 5.722], [0.334, 4.105, 5.733], [6.205, 7.023, 12.973], [6.149, 0.555, 18.835], [2.396, 8.173, 22.143], [0.633, 3.24, 23.958], [4.145, 7.06, 22.43], [5.891, 5.653, 21.944], [0.187, 9.524, 19.88], [4.099, 1.924, 20.335], [7.649, 0.433, 23.895], [6.034, 9.399, 19.952], [4.141, 3.244, 23.957], [0.64, 0.431, 23.901], [4.139, 1.809, 22.432], [9.442, 0.205, 14.888], [0.645, 7.057, 22.437], [9.408, 0.63, 19.543], [7.637, 3.243, 23.954], [2.316, 8.173, 18.769], [1.447, 4.358, 19.544], [0.659, 7.002, 20.366], [2.226, 0.705, 18.476], [9.388, 4.392, 23.532], [7.84, 1.842, 20.345], [2.825, 1.105, 16.436], [2.384, 0.396, 21.947], [5.936, 5.921, 19.695], [4.159, 6.743, 20.387], [5.976, 2.576, 19.618], [2.387, 4.392, 23.532], [2.368, 6.163, 19.645], [5.889, 2.924, 22.137], [9.597, 1.623, 16.33], [4.138, 5.684, 23.898], [0.635, 1.806, 22.43], [4.151, 8.492, 23.958], [4.514, 4.36, 17.352], [3.234, 5.959, 17.747], [5.89, 4.394, 23.526], [7.645, 8.492, 23.956], [5.896, 8.176, 22.135], [9.365, 7.84, 19.605], [8.971, 7.84, 17.666], [9.388, 5.652, 21.951], [2.414, 2.613, 19.436], [0.627, 1.795, 20.299], [9.398, 9.645, 23.527], [9.399, 8.174, 22.143], [5.81, 2.746, 17.652], [9.35, 5.771, 18.979], [8.143, 7.08, 15.151], [0.65, 8.489, 23.964], [6.729, 5.046, 14.196], [2.224, 9.849, 19.936], [6.101, 0.692, 16.771], [7.64, 1.808, 22.426], [5.898, 9.642, 23.527], [4.54, 4.27, 19.452], [4.118, 9.543, 20.338], [5.892, 0.4, 21.944], [7.636, 5.685, 23.904], [7.645, 7.06, 22.431], [4.142, 0.433, 23.9], [2.386, 2.92, 22.146], [9.394, 0.399, 21.94], [2.381, 5.648, 21.948], [9.56, 0.086, 17.557], [9.42, 2.501, 18.226], [1.028, 1.845, 15.949], [7.511, 7.131, 20.35], [0.639, 5.681, 23.908], [2.396, 9.642, 23.532], [3.044, 2.906, 17.544], [9.387, 2.927, 22.138], [7.091, 9.526, 16.345], [7.138, 4.264, 19.928], [5.175, 7.281, 15.727], [5.629, 0.514, 11.116], [4.843, 8.448, 11.567], [4.453, 4.281, 15.284], [9.24, 8.978, 15.993], [9.494, 9.752, 13.078], [4.462, 6.084, 14.2], [9.404, 4.052, 19.801], [8.126, 9.558, 19.87], [6.103, 2.981, 14.581], [2.306, 9.747, 15.547], [3.624, 8.163, 17.055], [6.979, 7.384, 16.908], [0.276, 8.467, 14.393], [4.307, 10.182, 17.128], [8.78, 5.896, 12.703], [6.068, 10.034, 12.816], [6.162, 5.564, 17.694], [5.699, 7.979, 18.569], [2.65, 7.279, 14.972]]}, "structure_after_r2SCAN": {"cell_angstrom": [10.5, 10.5, 29.0], "elements": "Si O Si O O O O O O Si O O Si O O O Si O O O Si O O O Si O O O O O Si O Si Si Si Si Si Si O O O O O Si Si O O O Si O O Si O Si Si O O Si O Si O O O O Si O O O O O Si O O O O Hf O O O O Hf O O Hf O Hf Hf O O O O O Hf O Hf O Hf O Hf Hf Hf O Hf O Hf O Hf O Hf O O Hf O O Hf O Hf O O O O O O Hf Hf Hf Hf O O O O Hf O O O O O O O O O Hf O O O O O Ce O O In In Ce Ce O In O Ce In O O O O O O O", "tags": "1101011001111011100000001111101011110001110010010010100110011011100100011222211212221212111121121112121222112221121122111211122112222222111122121111111111111111111111", "positions_angstrom": [[8.512, 5.439, 11.055], [8.114, 8.201, 12.716], [9.562, 9.841, 6.324], [0.33, 9.454, 11.513], [8.583, 8.67, 5.715], [9.849, 4.796, 10.378], [10.067, 2.625, 11.634], [3.155, 3.699, 7.879], [9.185, 4.072, 5.619], [3.09, 5.163, 11.244], [1.372, 10.223, 9.278], [8.316, 0.651, 12.13], [8.023, 8.118, 9.46], [2.905, 9.26, 7.611], [4.053, 0.04, 9.811], [5.524, 3.163, 9.75], [2.848, 9.612, 9.212], [1.441, 1.63, 7.314], [7.373, 2.01, 5.798], [2.531, 6.176, 7.328], [7.741, 3.559, 6.25], [5.068, 5.57, 7.608], [2.299, 7.861, 5.388], [6.284, 1.317, 8.07], [1.991, 8.425, 14.436], [1.214, 2.983, 9.583], [9.498, 8.755, 9.315], [4.824, 1.282, 15.388], [9.729, 0.762, 9.84], [8.574, 0.166, 7.34], [6.56, 8.353, 12.213], [7.752, 3.458, 7.905], [3.339, 8.103, 11.711], [6.825, 2.602, 8.921], [5.813, 3.683, 11.314], [9.002, 1.539, 11.022], [7.122, 0.737, 6.813], [2.515, 6.272, 5.711], [0.587, 4.054, 7.334], [2.703, 8.868, 12.985], [5.885, 2.428, 12.341], [3.361, 5.525, 9.717], [2.121, 0.061, 5.41], [1.067, 1.28, 5.745], [7.681, 6.163, 13.712], [4.037, 5.784, 5.234], [10.129, 0.573, 5.411], [2.766, 8.312, 10.214], [3.575, 5.255, 8.163], [0.416, 9.106, 6.835], [4.453, 4.459, 11.814], [7.108, 8.424, 6.414], [7.138, 4.551, 11.1], [5.492, 5.781, 6.048], [1.964, 9.177, 6.285], [7.031, 8.914, 10.522], [7.707, 1.739, 15.671], [1.657, 3.068, 8.05], [7.347, 8.009, 7.974], [0.46, 3.701, 10.814], [8.118, 6.636, 10.066], [6.373, 9.893, 6.255], [3.068, 6.52, 12.114], [1.734, 4.363, 11.606], [10.503, 9.853, 10.022], [0.985, 2.749, 5.036], [1.237, 5.369, 5.163], [7.693, 2.103, 10.18], [6.233, 7.219, 5.782], [6.572, 4.59, 5.722], [0.334, 4.105, 5.733], [6.286, 6.848, 12.948], [6.382, 0.233, 18.776], [2.63, 7.815, 22.096], [0.867, 2.882, 23.911], [4.379, 6.701, 22.383], [6.125, 5.295, 21.897], [0.404, 9.173, 19.799], [4.333, 1.583, 20.29], [7.883, 0.075, 23.848], [6.26, 9.096, 19.925], [4.375, 2.886, 23.91], [0.874, 0.073, 23.854], [4.373, 1.45, 22.385], [9.597, -0.0, 14.836], [0.879, 6.699, 22.39], [9.625, 0.289, 19.49], [7.871, 2.884, 23.907], [2.502, 7.85, 18.75], [1.68, 4.027, 19.497], [0.873, 6.643, 20.326], [2.45, 0.378, 18.435], [9.621, 4.034, 23.484], [8.072, 1.498, 20.293], [2.983, 0.847, 16.414], [2.617, 0.038, 21.9], [6.168, 5.588, 19.656], [4.388, 6.414, 20.329], [6.206, 2.238, 19.576], [2.621, 4.033, 23.485], [2.584, 5.835, 19.614], [6.123, 2.566, 22.09], [9.785, 1.412, 16.302], [4.372, 5.325, 23.851], [0.869, 1.448, 22.382], [4.385, 8.134, 23.911], [4.689, 4.051, 17.344], [3.419, 5.659, 17.694], [6.124, 4.035, 23.479], [7.879, 8.134, 23.909], [6.13, 7.818, 22.088], [9.59, 7.491, 19.541], [9.158, 7.56, 17.597], [9.622, 5.294, 21.904], [2.633, 2.288, 19.43], [0.863, 1.436, 20.25], [9.632, 9.286, 23.48], [9.632, 7.816, 22.096], [6.0, 2.442, 17.61], [9.601, 5.455, 18.863], [8.254, 6.818, 15.056], [0.884, 8.131, 23.917], [6.802, 4.781, 14.076], [2.429, 9.544, 19.92], [6.277, 0.409, 16.721], [7.874, 1.45, 22.378], [6.132, 9.283, 23.48], [4.748, 3.948, 19.415], [4.328, 9.194, 20.243], [6.126, 0.042, 21.897], [7.87, 5.327, 23.857], [7.879, 6.701, 22.384], [4.376, 0.075, 23.853], [2.62, 2.562, 22.099], [9.628, 0.041, 21.893], [2.615, 5.29, 21.901], [9.774, -0.18, 17.484], [9.633, 2.209, 18.185], [1.211, 1.607, 15.889], [7.741, 6.781, 20.296], [0.873, 5.323, 23.862], [2.63, 9.284, 23.485], [3.222, 2.607, 17.526], [9.621, 2.568, 22.091], [7.286, 9.256, 16.279], [7.356, 3.928, 19.844], [5.338, 7.016, 15.664], [5.786, 0.383, 11.151], [4.928, 8.316, 11.555], [4.608, 4.048, 15.264], [9.422, 8.756, 15.967], [9.556, 9.592, 13.049], [4.531, 5.859, 14.203], [9.634, 3.753, 19.761], [8.353, 9.214, 19.802], [6.24, 2.742, 14.592], [2.402, 9.479, 15.599], [3.815, 7.894, 17.086], [7.164, 7.107, 16.867], [0.392, 8.238, 14.329], [4.513, 9.911, 17.045], [8.82, 5.718, 12.605], [6.134, 9.866, 12.84], [6.329, 5.274, 17.631], [5.915, 7.698, 18.516], [2.78, 7.058, 14.926]]}, "run_times": ["melt and quench of 2 cells with the learned potential PET-MAD, 64 runs (166 atoms): 2,064 to 6,425 s each on 4 vCPUs (AMD EPYC, Intel Xeon).", "r²SCAN relaxation, 127 runs (166 atoms): 439 to 4,465 s each on 16 vCPUs (AMD EPYC, Intel Xeon).", "HSE06 single point, 4 runs (166 atoms): 802 to 1,595 s each on 16 vCPUs (AMD EPYC, Intel Xeon).", "r²SCAN relaxation, with no result as it passed its time limit: 21,604 s on 16 vCPUs (AMD EPYC)."]}